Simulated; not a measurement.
{"formula": "Na3La9O3(BO3)8", "space_group": "P-62m", "property": "electric field gradients and quadrupole couplings", "method": {"name": "r²SCAN", "program": "dft", "known_error": "In our tests on 74 crystals, 83 quadrupole couplings of various elements lay typically 10% from the measured ones, and within 25% four times in five, though small ones can be far off."}, "notes": ["The gradients are for atoms at rest. Vzz is the tensor's principal value of largest size. A coupling is the size of eQVzz/h, for the isotope's tabulated quadrupole moment Q (Stone, IAEA, INDC(NDS)-0833, 2021). A site's number counts its element's sites in the structure's order.", "The remaining notes are on the crystal's structure and ground state.", "The gap in r²SCAN is typically 20 to 30% too narrow, by our tests."], "caution": "Some of these results are doubtful; see the notes after them.", "structure": {"cell": {"a": 8.901, "c": 8.697}, "sites": [["Na", "3f", 0.3342, 0, 0], ["La", "3g", 0.2832, 0, 0.5], ["La", "6i", 0.652, 0, 0.2331], ["B", "2c", "1/3", "2/3", 0], ["B", "2e", 0, 0, 0.2081], ["B", "4h", "1/3", "2/3", 0.3227], ["O", "3g", 0.7427, 0, 0.5], ["O", "6i", 0.1552, 0, 0.2106], ["O", "6j", 0.1833, 0.6781, 0], ["O", "12l", 0.1794, 0.5134, 0.3169]], "relaxed_in": "r²SCAN", "starting_structure": "a measured one from the Crystallography Open Database"}, "values": {"sites": {"Na": {"Vzz_1e21_V_per_m2": -0.73, "asymmetry": 0.7, "isotope": "23Na", "quadrupole_coupling_size_MHz": 1.83, "highest_NQR_line_MHz": 0.985}, "La1": {"Vzz_1e21_V_per_m2": -16.2, "asymmetry": 0.48, "isotope": "139La", "quadrupole_coupling_size_MHz": 80.9, "highest_NQR_line_MHz": 16.9}, "La2": {"Vzz_1e21_V_per_m2": 7.76, "asymmetry": 0.55, "isotope": "139La", "quadrupole_coupling_size_MHz": 38.7, "highest_NQR_line_MHz": 8.02}, "B1": {"Vzz_1e21_V_per_m2": 2.73, "asymmetry": 0.0, "Vzz_axis": "along c", "isotope": "11B", "quadrupole_coupling_size_MHz": 2.68, "highest_NQR_line_MHz": 1.34}, "B2": {"Vzz_1e21_V_per_m2": 2.76, "asymmetry": 0.0, "Vzz_axis": "along c", "isotope": "11B", "quadrupole_coupling_size_MHz": 2.71, "highest_NQR_line_MHz": 1.36}, "B3": {"Vzz_1e21_V_per_m2": 2.69, "asymmetry": 0.0, "Vzz_axis": "along c", "isotope": "11B", "quadrupole_coupling_size_MHz": 2.64, "highest_NQR_line_MHz": 1.32}, "O1": {"Vzz_1e21_V_per_m2": -1.25, "asymmetry": 0.76, "isotope": "17O", "quadrupole_coupling_size_MHz": 0.777, "highest_NQR_line_MHz": 0.214}, "O2": {"Vzz_1e21_V_per_m2": -3.94, "asymmetry": 0.6, "isotope": "17O", "quadrupole_coupling_size_MHz": 2.44, "highest_NQR_line_MHz": 0.689}, "O3": {"Vzz_1e21_V_per_m2": -5.62, "asymmetry": 0.98, "isotope": "17O", "quadrupole_coupling_size_MHz": 3.48, "highest_NQR_line_MHz": 0.922}, "O4": {"Vzz_1e21_V_per_m2": 3.5, "asymmetry": 0.88, "isotope": "17O", "quadrupole_coupling_size_MHz": 2.17, "highest_NQR_line_MHz": 0.584}}}, "ground_state": {"method": "r²SCAN", "program": "dft", "energy_above_hull_meV_per_atom": 0, "magnetic_order": "none"}, "notes_on_the_results": {"notes": ["By Löwdin's projections, B1's p orbital along the axis of Vzz holds 0.52 electrons, and the two across it 0.65 each on average; B2's p orbital along the axis of Vzz holds 0.56 electrons, and the two across it 0.65 each on average; B3's p orbital along the axis of Vzz holds 0.55 electrons, and the two across it 0.65 each on average. These counts move charge from anions to cations, so they compare only between sites with like neighbours, and to about 0.03 electron. In our tests an imbalance of under 0.2 electron followed the gradient poorly.", "Where the asymmetry is near 1, Vzz's sign and axis say little."]}, "run_times": {"this_property": ["r²SCAN single point with electric field gradients (47 atoms, 5×5×5 k-mesh): 21 s on 16 vCPUs (AMD EPYC).", "r²SCAN single point (47 atoms, 5×5×5 k-mesh): 30 s on 16 vCPUs (AMD EPYC).", "Together these used 14 vCPU-minutes."]}}